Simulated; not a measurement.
{"series": "Dopants on 1.56% of the As sites of AlAs (3.4×10²⁰ cm⁻³)", "what_changes": "the dopant", "about": "These values are gathered from the members' own records, and the series may have further members that aren't given here. A pair of members is compared in the methods that have both. The methods disagree on it if two put it in opposite orders, each by more than any stated margin, and it's otherwise too close to tell if one is within that margin. Signs are counted likewise. A percentage is null where the mean size is within the margin. Agreement between methods doesn't show that they're right.", "quantities": [{"quantity": "free electrons for each dopant, with holes negative", "methods_and_checks": ["Plane-wave PAW calculations in VASP 6.6.1 (our patched build) of ordered supercells with the undoped lattice, on r²SCAN's structures (with rVV10 in a layered host), with no spin–orbit coupling. Our own script unfolds their bands onto the host's."], "members": [{"member": "C", "r²SCAN": -1.0, "TASK": -1.0, "LAK": -1.0}, {"member": "O", "note": "It lowers its site's symmetry to the point group 3m. In r²SCAN, TASK and LAK it has a moment. In TASK a band edge isn't well defined. In r²SCAN and LAK other states lie between the host's edges, so the cell's own gap is narrower.", "r²SCAN": 0.0, "TASK": 0.0, "LAK": 0.0}, {"member": "Si", "note": "In r²SCAN, TASK and LAK its carriers are neither clearly free nor clearly bound. In r²SCAN, TASK and LAK a band edge isn't well defined."}, {"member": "S", "HSE06": 1.0, "r²SCAN": 1.0, "TASK": 1.0, "LAK": 1.0}, {"member": "Ge", "note": "In r²SCAN, TASK and LAK its carriers are neither clearly free nor clearly bound. In r²SCAN, TASK and LAK a band edge isn't well defined."}, {"member": "Se", "HSE06": 1.0, "r²SCAN": 1.0, "TASK": 1.0, "LAK": 1.0}, {"member": "Te", "HSE06": 1.0, "r²SCAN": 1.0, "TASK": 1.0, "LAK": 1.0}], "agreement": {"margin": 0.15, "all methods": {"on_each_member's_sign": {"agree": 4, "disagree": 0, "too_close_to_tell": 1}, "on_each_pair's_order": {"agree": 7, "disagree": 0, "too_close_to_tell": 3}}, "TASK against r²SCAN": {"on_each_member's_sign": {"agree": 4, "disagree": 0, "too_close_to_tell": 1}, "on_each_pair's_order": {"agree": 7, "disagree": 0, "too_close_to_tell": 3}, "mean_difference": 0.0, "mean_absolute_difference_as_percent_of_the_mean_size": 0.0, "mean_absolute_difference_in_changes_between_members_as_percent_of_their_mean_size": 0.0}, "LAK against r²SCAN": {"on_each_member's_sign": {"agree": 4, "disagree": 0, "too_close_to_tell": 1}, "on_each_pair's_order": {"agree": 7, "disagree": 0, "too_close_to_tell": 3}, "mean_difference": 0.0, "mean_absolute_difference_as_percent_of_the_mean_size": 0.0, "mean_absolute_difference_in_changes_between_members_as_percent_of_their_mean_size": 0.0}, "HSE06 against r²SCAN": {"on_each_member's_sign": {"agree": 3, "disagree": 0}, "on_each_pair's_order": {"agree": 0, "disagree": 0, "too_close_to_tell": 3}, "mean_difference": 0.0, "mean_absolute_difference_as_percent_of_the_mean_size": 0.0, "mean_absolute_difference_in_changes_between_members_as_percent_of_their_mean_size": null}}}, {"quantity": "the change in the gap between the host's band edges, at the undoped lattice, in eV", "methods_and_checks": ["Plane-wave PAW calculations in VASP 6.6.1 (our patched build) of ordered supercells with the undoped lattice, on r²SCAN's structures (with rVV10 in a layered host), with no spin–orbit coupling. Our own script unfolds their bands onto the host's. None of these functionals has the carriers' dynamical screening, which narrows a real doped crystal's gap, and only the hybrid has part of their exchange. The gap's narrowing by carriers missed our check: for Si in β-Ga₂O₃ and Zn in GaAs, HSE06 gave only about 12% of that inferred from measurements, and the meta-GGAs about 5%. For 11 isovalent dopants in tetrahedral hosts and In₂O₃, HSE06's change of gap, with the lattice free, always had the measured sign, and a median error of 0.02 eV, or 18% (15 to 34% in the meta-GGAs). It missed our check on the differences between one host's dopants. The array's shape matters. For 147 dopants in two shapes of cell, scaled to one concentration, r²SCAN's change of gap differed by a median of 0.012 eV (28% of it), and for one in ten by over 0.04 eV, or more than its own size. The edges are the host's own, at Γ and at X, and each is the mean of any states that the dopant splits, at one k-point of the cell. Its own states, a split-off one or another valley may lie further into the gap."], "members": [{"member": "C", "r²SCAN": -0.015, "TASK": -0.019, "LAK": -0.016}, {"member": "O", "note": "It lowers its site's symmetry to the point group 3m. In r²SCAN, TASK and LAK it has a moment. In TASK a band edge isn't well defined. In r²SCAN and LAK other states lie between the host's edges, so the cell's own gap is narrower.", "r²SCAN": 0.043, "LAK": 0.038}, {"member": "Si", "note": "In r²SCAN, TASK and LAK its carriers are neither clearly free nor clearly bound. In r²SCAN, TASK and LAK a band edge isn't well defined."}, {"member": "S", "HSE06": -0.024, "r²SCAN": -0.01, "TASK": -0.031, "LAK": -0.008}, {"member": "Ge", "note": "In r²SCAN, TASK and LAK its carriers are neither clearly free nor clearly bound. In r²SCAN, TASK and LAK a band edge isn't well defined."}, {"member": "Se", "HSE06": -0.02, "r²SCAN": -0.005, "TASK": -0.026, "LAK": -0.003}, {"member": "Te", "HSE06": -0.024, "r²SCAN": -0.007, "TASK": -0.031, "LAK": -0.006}], "agreement": {"margin": 0.01, "all methods": {"on_each_member's_sign": {"agree": 2, "disagree": 0, "too_close_to_tell": 3}, "on_each_pair's_order": {"agree": 4, "disagree": 0, "too_close_to_tell": 6}}, "LAK against r²SCAN": {"on_each_member's_sign": {"agree": 2, "disagree": 0, "too_close_to_tell": 3}, "on_each_pair's_order": {"agree": 4, "disagree": 0, "too_close_to_tell": 6}, "mean_difference": -0.0002, "mean_absolute_difference_as_percent_of_the_mean_size": 13.7, "mean_absolute_difference_in_changes_between_members_as_percent_of_their_mean_size": 14.0}, "TASK against r²SCAN": {"on_each_member's_sign": {"agree": 1, "disagree": 0, "too_close_to_tell": 3}, "on_each_pair's_order": {"agree": 0, "disagree": 0, "too_close_to_tell": 6}, "mean_difference": -0.0175, "mean_absolute_difference_as_percent_of_the_mean_size": null, "mean_absolute_difference_in_changes_between_members_as_percent_of_their_mean_size": null}, "HSE06 against r²SCAN": {"on_each_member's_sign": {"agree": 0, "disagree": 0, "too_close_to_tell": 3}, "on_each_pair's_order": {"agree": 0, "disagree": 0, "too_close_to_tell": 3}, "mean_difference": -0.0153, "mean_absolute_difference_as_percent_of_the_mean_size": null, "mean_absolute_difference_in_changes_between_members_as_percent_of_their_mean_size": null}}}, {"quantity": "the change in the gap once the lattice is free, in eV", "methods_and_checks": ["Plane-wave PAW calculations in VASP 6.6.1 (our patched build) of ordered supercells with the undoped lattice, on r²SCAN's structures (with rVV10 in a layered host), with no spin–orbit coupling. Our own script unfolds their bands onto the host's. None of these functionals has the carriers' dynamical screening, which narrows a real doped crystal's gap, and only the hybrid has part of their exchange. The gap's narrowing by carriers missed our check: for Si in β-Ga₂O₃ and Zn in GaAs, HSE06 gave only about 12% of that inferred from measurements, and the meta-GGAs about 5%. For 11 isovalent dopants in tetrahedral hosts and In₂O₃, HSE06's change of gap, with the lattice free, always had the measured sign, and a median error of 0.02 eV, or 18% (15 to 34% in the meta-GGAs). It missed our check on the differences between one host's dopants. The array's shape matters. For 147 dopants in two shapes of cell, scaled to one concentration, r²SCAN's change of gap differed by a median of 0.012 eV (28% of it), and for one in ten by over 0.04 eV, or more than its own size. The edges are the host's own, at Γ and at X, and each is the mean of any states that the dopant splits, at one k-point of the cell. Its own states, a split-off one or another valley may lie further into the gap. To that is added the undoped host's change of gap, in r²SCAN, under the strain that would free the doped cell."], "members": [{"member": "C", "r²SCAN": -0.03, "TASK": -0.034, "LAK": -0.031}, {"member": "O", "note": "It lowers its site's symmetry to the point group 3m. In r²SCAN, TASK and LAK it has a moment. In TASK a band edge isn't well defined. In r²SCAN and LAK other states lie between the host's edges, so the cell's own gap is narrower.", "r²SCAN": 0.032, "LAK": 0.027}, {"member": "Si", "note": "In r²SCAN, TASK and LAK its carriers are neither clearly free nor clearly bound. In r²SCAN, TASK and LAK a band edge isn't well defined."}, {"member": "S", "HSE06": -0.028, "r²SCAN": -0.014, "TASK": -0.035, "LAK": -0.012}, {"member": "Ge", "note": "In r²SCAN, TASK and LAK its carriers are neither clearly free nor clearly bound. In r²SCAN, TASK and LAK a band edge isn't well defined."}, {"member": "Se", "HSE06": -0.021, "r²SCAN": -0.006, "TASK": -0.027, "LAK": -0.004}, {"member": "Te", "HSE06": -0.02, "r²SCAN": -0.003, "TASK": -0.026, "LAK": -0.002}], "agreement": {"margin": 0.01, "all methods": {"on_each_member's_sign": {"agree": 3, "disagree": 0, "too_close_to_tell": 2}, "on_each_pair's_order": {"agree": 4, "disagree": 0, "too_close_to_tell": 6}}, "LAK against r²SCAN": {"on_each_member's_sign": {"agree": 3, "disagree": 0, "too_close_to_tell": 2}, "on_each_pair's_order": {"agree": 7, "disagree": 0, "too_close_to_tell": 3}, "mean_difference": -0.0002, "mean_absolute_difference_as_percent_of_the_mean_size": 12.9, "mean_absolute_difference_in_changes_between_members_as_percent_of_their_mean_size": 12.6}, "TASK against r²SCAN": {"on_each_member's_sign": {"agree": 2, "disagree": 0, "too_close_to_tell": 2}, "on_each_pair's_order": {"agree": 0, "disagree": 0, "too_close_to_tell": 6}, "mean_difference": -0.0173, "mean_absolute_difference_as_percent_of_the_mean_size": 130.2, "mean_absolute_difference_in_changes_between_members_as_percent_of_their_mean_size": 64.0}, "HSE06 against r²SCAN": {"on_each_member's_sign": {"agree": 1, "disagree": 0, "too_close_to_tell": 2}, "on_each_pair's_order": {"agree": 0, "disagree": 0, "too_close_to_tell": 3}, "mean_difference": -0.0153, "mean_absolute_difference_as_percent_of_the_mean_size": null, "mean_absolute_difference_in_changes_between_members_as_percent_of_their_mean_size": null}}}, {"quantity": "the lattice's mean linear strain over the dopants' density, in Å³", "methods_and_checks": ["r²SCAN in VASP 6.6.1 (our patched build): the stress of an ordered supercell, relaxed at the undoped lattice, over the host's stiffness. Against measured lattices, for 17 dopants in Si, Ge, diamond, GaAs, GaSb and two oxides, the median error in the strain over the dopants' density was 0.25 Å³, or 9%, with every sign right, which passed our check. In those oxides, Nb's in SrTiO₃ was 1% too large, and Sn's in In₂O₃ 37% too small. It has no layered host."], "members": [{"member": "C", "r²SCAN": -9.42}, {"member": "O", "note": "It lowers its site's symmetry to the point group 3m. In r²SCAN, TASK and LAK it has a moment. In TASK a band edge isn't well defined. In r²SCAN and LAK other states lie between the host's edges, so the cell's own gap is narrower.", "r²SCAN": -6.98}, {"member": "Si", "note": "In r²SCAN, TASK and LAK its carriers are neither clearly free nor clearly bound. In r²SCAN, TASK and LAK a band edge isn't well defined.", "r²SCAN": 0.64}, {"member": "S", "r²SCAN": -2.75}, {"member": "Ge", "note": "In r²SCAN, TASK and LAK its carriers are neither clearly free nor clearly bound. In r²SCAN, TASK and LAK a band edge isn't well defined.", "r²SCAN": 1.01}, {"member": "Se", "r²SCAN": -0.62}, {"member": "Te", "r²SCAN": 2.89}]}, {"quantity": "the scattering potential for electrons, in eV Å³", "methods_and_checks": ["Plane-wave PAW calculations in VASP 6.6.1 (our patched build) of ordered supercells with the undoped lattice, on r²SCAN's structures (with rVV10 in a layered host), with no spin–orbit coupling. Our own script unfolds their bands onto the host's. The array folds host states near the conduction edge onto each other, and the dopant's self-consistent potential mixes them. The scattering potential is the root-mean-square matrix element between those that first become nearly level, about 0.00 eV from the edge and 1.11 Å⁻¹ apart, times the cell's volume. Where a second band is nearly level at the same wavevector, the mean includes the element with it too, which may be zero by symmetry. In the Born approximation the rate of scattering between them goes as its square. It isn't a mobility, and says nothing of scattering between other states. It's left out where the dopant mixes them strongly with further levels. It hasn't been checked against measurements."], "members": [{"member": "O", "note": "It lowers its site's symmetry to the point group 3m. In r²SCAN, TASK and LAK it has a moment. In TASK a band edge isn't well defined. In r²SCAN and LAK other states lie between the host's edges, so the cell's own gap is narrower.", "r²SCAN": 95.0, "LAK": 86.0}, {"member": "S", "HSE06": 59.0, "r²SCAN": 53.0, "TASK": 49.0, "LAK": 59.0}, {"member": "Se", "HSE06": 82.0, "r²SCAN": 75.0, "TASK": 87.0, "LAK": 77.0}, {"member": "Te", "HSE06": 95.0, "r²SCAN": 86.0, "TASK": 110.0, "LAK": 84.0}], "agreement": {"margin": 10.0, "all methods": {"on_each_member's_sign": {"agree": 4, "disagree": 0}, "on_each_pair's_order": {"agree": 3, "disagree": 0, "too_close_to_tell": 3}}, "LAK against r²SCAN": {"on_each_member's_sign": {"agree": 4, "disagree": 0}, "on_each_pair's_order": {"agree": 3, "disagree": 0, "too_close_to_tell": 3}, "mean_difference": -0.75, "mean_absolute_difference_as_percent_of_the_mean_size": 6.1, "mean_absolute_difference_in_changes_between_members_as_percent_of_their_mean_size": 35.8}, "HSE06 against r²SCAN": {"on_each_member's_sign": {"agree": 3, "disagree": 0}, "on_each_pair's_order": {"agree": 3, "disagree": 0}, "mean_difference": 7.33, "mean_absolute_difference_as_percent_of_the_mean_size": 10.3, "mean_absolute_difference_in_changes_between_members_as_percent_of_their_mean_size": 9.1}, "TASK against r²SCAN": {"on_each_member's_sign": {"agree": 3, "disagree": 0}, "on_each_pair's_order": {"agree": 3, "disagree": 0}, "mean_difference": 10.7, "mean_absolute_difference_as_percent_of_the_mean_size": 18.7, "mean_absolute_difference_in_changes_between_members_as_percent_of_their_mean_size": 84.8}}}, {"quantity": "the Fermi level's depth into the conduction band, in eV", "methods_and_checks": ["Plane-wave PAW calculations in VASP 6.6.1 (our patched build) of ordered supercells with the undoped lattice, on r²SCAN's structures (with rVV10 in a layered host), with no spin–orbit coupling. Our own script unfolds their bands onto the host's. The rise of the absorption edge, or of the Fermi level over the valence edge, missed our check: for 10 donors in oxides and GaN, HSE06's was always above the measured one, by a median of 0.24 eV, or 82%, and the meta-GGAs' by 0.23 to 0.29 eV. It had the right order in 39 of the 41 pairs of one lab's samples that differ by over 0.05 eV. Between two shapes of cell, for 120 donors and acceptors in r²SCAN, the dopant's effect on the Fermi level differed by a median of 0.006 eV (2% of its depth), and for one in ten by over 0.04 eV (9%). Its effect on the mass differed by under 4% of the mass for nine in ten."], "members": [{"member": "S", "HSE06": 0.224, "r²SCAN": 0.215, "TASK": 0.228, "LAK": 0.194}, {"member": "Se", "HSE06": 0.222, "r²SCAN": 0.213, "TASK": 0.225, "LAK": 0.192}, {"member": "Te", "HSE06": 0.221, "r²SCAN": 0.212, "TASK": 0.223, "LAK": 0.191}], "agreement": {"margin": 0.03, "all methods": {"on_each_member's_sign": {"agree": 3, "disagree": 0}, "on_each_pair's_order": {"agree": 0, "disagree": 0, "too_close_to_tell": 3}}, "r²SCAN against HSE06": {"on_each_member's_sign": {"agree": 3, "disagree": 0}, "on_each_pair's_order": {"agree": 0, "disagree": 0, "too_close_to_tell": 3}, "mean_difference": -0.009, "mean_absolute_difference_as_percent_of_the_mean_size": 4.0, "mean_absolute_difference_in_changes_between_members_as_percent_of_their_mean_size": null}, "TASK against HSE06": {"on_each_member's_sign": {"agree": 3, "disagree": 0}, "on_each_pair's_order": {"agree": 0, "disagree": 0, "too_close_to_tell": 3}, "mean_difference": 0.003, "mean_absolute_difference_as_percent_of_the_mean_size": 1.3, "mean_absolute_difference_in_changes_between_members_as_percent_of_their_mean_size": null}, "LAK against HSE06": {"on_each_member's_sign": {"agree": 3, "disagree": 0}, "on_each_pair's_order": {"agree": 0, "disagree": 0, "too_close_to_tell": 3}, "mean_difference": -0.03, "mean_absolute_difference_as_percent_of_the_mean_size": 13.5, "mean_absolute_difference_in_changes_between_members_as_percent_of_their_mean_size": null}}}, {"quantity": "the electrons' optical mass, in free electron masses", "methods_and_checks": ["Plane-wave PAW calculations in VASP 6.6.1 (our patched build) of ordered supercells with the undoped lattice, on r²SCAN's structures (with rVV10 in a layered host), with no spin–orbit coupling. Our own script unfolds their bands onto the host's. The masses missed our check against measured plasma energies: for 10 pairs of host and dopant, HSE06's median error was 32%, and the meta-GGAs' 19 to 34%. In HSE06, Mo in In₂O₃ got no mass, and counts as a miss. P in Ge was within 1%, Sn in In₂O₃ about 10% too light, C in GaAs 45% too heavy, and Nb in SrTiO₃ 65% too light. Two labs' masses for Al in ZnO themselves differ by a factor of 1.8. Between two shapes of cell, for 120 donors and acceptors in r²SCAN, the dopant's effect on the Fermi level differed by a median of 0.006 eV (2% of its depth), and for one in ten by over 0.04 eV (9%). Its effect on the mass differed by under 4% of the mass for nine in ten."], "members": [{"member": "S", "HSE06": 0.363, "r²SCAN": 0.377, "TASK": 0.36, "LAK": 0.404}, {"member": "Se", "HSE06": 0.361, "r²SCAN": 0.375, "TASK": 0.358, "LAK": 0.402}, {"member": "Te", "HSE06": 0.36, "r²SCAN": 0.374, "TASK": 0.356, "LAK": 0.402}], "agreement": {"margin": 0.03, "all methods": {"on_each_member's_sign": {"agree": 3, "disagree": 0}, "on_each_pair's_order": {"agree": 0, "disagree": 0, "too_close_to_tell": 3}}, "r²SCAN against HSE06": {"on_each_member's_sign": {"agree": 3, "disagree": 0}, "on_each_pair's_order": {"agree": 0, "disagree": 0, "too_close_to_tell": 3}, "mean_difference": 0.014, "mean_absolute_difference_as_percent_of_the_mean_size": 3.9, "mean_absolute_difference_in_changes_between_members_as_percent_of_their_mean_size": null}, "TASK against HSE06": {"on_each_member's_sign": {"agree": 3, "disagree": 0}, "on_each_pair's_order": {"agree": 0, "disagree": 0, "too_close_to_tell": 3}, "mean_difference": -0.00333, "mean_absolute_difference_as_percent_of_the_mean_size": 0.9, "mean_absolute_difference_in_changes_between_members_as_percent_of_their_mean_size": null}, "LAK against HSE06": {"on_each_member's_sign": {"agree": 3, "disagree": 0}, "on_each_pair's_order": {"agree": 0, "disagree": 0, "too_close_to_tell": 3}, "mean_difference": 0.0413, "mean_absolute_difference_as_percent_of_the_mean_size": 11.4, "mean_absolute_difference_in_changes_between_members_as_percent_of_their_mean_size": null}}}, {"quantity": "the electrons' optical mass over that of the undoped host's rigid bands with as many, less one, in %", "methods_and_checks": ["Plane-wave PAW calculations in VASP 6.6.1 (our patched build) of ordered supercells with the undoped lattice, on r²SCAN's structures (with rVV10 in a layered host), with no spin–orbit coupling. Our own script unfolds their bands onto the host's. Between two shapes of cell, for 120 donors and acceptors in r²SCAN, the dopant's effect on the Fermi level differed by a median of 0.006 eV (2% of its depth), and for one in ten by over 0.04 eV (9%). Its effect on the mass differed by under 4% of the mass for nine in ten."], "members": [{"member": "S", "HSE06": -1.0, "r²SCAN": 1.0, "TASK": 0.0, "LAK": 0.0}, {"member": "Se", "HSE06": -1.0, "r²SCAN": 0.0, "TASK": -1.0, "LAK": 0.0}, {"member": "Te", "HSE06": -1.0, "r²SCAN": 0.0, "TASK": -1.0, "LAK": 0.0}], "agreement": {"margin": 8.0, "all methods": {"on_each_member's_sign": {"agree": 0, "disagree": 0, "too_close_to_tell": 3}, "on_each_pair's_order": {"agree": 0, "disagree": 0, "too_close_to_tell": 3}}, "r²SCAN against HSE06": {"on_each_member's_sign": {"agree": 0, "disagree": 0, "too_close_to_tell": 3}, "on_each_pair's_order": {"agree": 0, "disagree": 0, "too_close_to_tell": 3}, "mean_difference": 1.33, "mean_absolute_difference_as_percent_of_the_mean_size": null, "mean_absolute_difference_in_changes_between_members_as_percent_of_their_mean_size": null}, "TASK against HSE06": {"on_each_member's_sign": {"agree": 0, "disagree": 0, "too_close_to_tell": 3}, "on_each_pair's_order": {"agree": 0, "disagree": 0, "too_close_to_tell": 3}, "mean_difference": 0.333, "mean_absolute_difference_as_percent_of_the_mean_size": null, "mean_absolute_difference_in_changes_between_members_as_percent_of_their_mean_size": null}, "LAK against HSE06": {"on_each_member's_sign": {"agree": 0, "disagree": 0, "too_close_to_tell": 3}, "on_each_pair's_order": {"agree": 0, "disagree": 0, "too_close_to_tell": 3}, "mean_difference": 1.0, "mean_absolute_difference_as_percent_of_the_mean_size": null, "mean_absolute_difference_in_changes_between_members_as_percent_of_their_mean_size": null}}}]}